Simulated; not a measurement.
{"formula": "WMo3Se8", "space_group": "P-6m2", "property": "barrier to an ion's migration", "of": {"ion": "Se", "charge": -2, "mechanism": "vacancy", "path": "the easiest"}, "method": {"name": "r²SCAN+rVV10 in a supercell, on paths from nudged elastic bands in the learned potential PET-MAD", "program": "The DFT code, with UPET 0.3.1 and ASE 3.30 for the paths", "known_error": "For doubly charged ions in crystals without moments we have compared only four barriers with measurements, which plain r²SCAN missed by 0.1 to 0.3 eV, three of them too low."}, "notes": ["The values leave out spin–orbit coupling."], "caution": "Some of these results are doubtful; see the notes after them.", "values": {"barrier_eV": null}, "structure": {"cell": {"a": 3.304, "c": 26.215}, "sites": [["W", "1a", 0, 0, 0], ["Mo", "1b", 0, 0, 0.5], ["Mo", "2h", "1/3", "2/3", 0.2502], ["Se", "2g", 0, 0, 0.187], ["Se", "2g", 0, 0, 0.3135], ["Se", "2h", "1/3", "2/3", 0.0635], ["Se", "2h", "1/3", "2/3", 0.4368]], "relaxed_in": "r²SCAN+rVV10", "starting_structure": "an ordered model of a disordered alloy, made by putting other elements into a structure from the Materials Project or the Crystallography Open Database and relaxing it with the learned potential PET-OMat"}, "ground_state": {"method": "r²SCAN+rVV10", "program": "dft", "energy_above_hull_meV_per_atom": 0, "magnetic_order": "none"}, "notes_on_the_results": {"notes": ["No barrier is given, since with the charge of Se as a simple ion, the vacancy's supercell has no gap left, so either that isn't its charge or the supercell is too small.", "The search ran in the learned potential PET-MAD, in a supercell of 108 atoms that repeats every 9.9 Å, with the crystal's lattice held. The vacancy is made by removing Se²⁻, against a uniform background charge.", "As the potential relaxes it, without DFT, the vacancy is lowest at Se4. It is 0.01 eV higher at Se2, 0.02 eV higher at Se1 and 0.44 eV higher at Se3. In r²SCAN+rVV10, with the potential's correction for the cell's size, Se4 is the lowest, and Se2 is 0.01 eV higher and Se1 is 0.01 eV higher.", "Energies are counted from the vacancy's lowest form, and the potential's values, with the same correction for the cell's size, are in brackets. Those values and all of the potential's other figures below come from structures that the potential relaxed and DFT didn't. The vacancy's hop calculated in r²SCAN+rVV10 is one from Se4 to Se4, of 3.30 Å along a, with its saddle at 1.85 eV (1.72).", "The potential's own energies, on structures that it relaxed and DFT didn't, give 1.72 eV. Taken as they stand, DFT's give a path in the ab plane at 1.85 eV, which includes −0.02 eV for the cell's size, from structures that the potential relaxed and DFT didn't. That figure fails a check, so it may be far off, and doesn't count as a value.", "In the supercell the potential has 1.75 eV for the saddle that limits its own easiest path, and on the same structures, with no atom moved, a second potential, PET-OMat, has 1.79 eV.", "The remaining notes are on the crystal's structure and ground state.", "At its size, the gap in r²SCAN+rVV10 is typically 20 to 40% too narrow, by our tests, and can be under half the real one."]}, "run_times": {"this_property": ["The learned potential PET-MAD, relaxations and nudged elastic bands for a vacancy's hops, then single points of the smaller cell in PET-OMat (107 atoms, at least 9 paths, minima and saddles relaxed again with 323 atoms): 3.9 min on 16 vCPUs (Intel Xeon).", "The learned potential PET-MAD, finite-difference Hessian to precondition DFT's steps, 4 runs (107 atoms): 77 to 83 s each on 4 vCPUs (AMD EPYC), summing to 5.3 min.", "r²SCAN+rVV10 single point, 9 runs (107 atoms, 4 k-points, charged cell): 30 to 63 s each on 16 vCPUs (AMD EPYC), summing to 5.7 min.", "Together these used 2.9 vCPU-hours."]}}